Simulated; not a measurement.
{"material": "amorphous Ta₆₃Ga₃₇ oxide", "nominal_atomic_percent": {"Ga": 11.82, "O": 68.05, "Ta": 20.13}, "how_its_cells_were_made": "The learned potential PET-MAD-S 1.6 cooled 6 melts of about 100 atoms (starting temperature 3900 to 4400 K) at 85 to 97 K/ps, with its pressure corrected to DFT's, to 45% of their starting temperature, and then to 300 K in a few ps. VASP, in r²SCAN+rVV10 without spin, then relaxed each glass's atoms and volume at 0 K. Springs kept the hot anions from pairing. So fast a quench leaves more disorder than a real glass has, and the composition may really crystallise or unmix.", "cell": "Number 6 of 6. One cell's values scatter about the glass's.", "atoms_in_the_cell": {"Ga": 12, "O": 68, "Ta": 20}, "structure": {"method": "A learned potential's quench, last relaxed in r²SCAN+rVV10 by our DFT code.", "cubic_cell_side_angstrom": 10.97, "positions_angstrom": {"Ga": [[7.79, 4.61, 0.92], [1.25, 10.02, 6.64], [5.34, 8.34, 1.22], [9.52, 4.66, 8.96], [8.04, 5.38, 5.86], [4.66, 4.01, 0.76], [5.69, 5.82, 3.54], [3.61, 9.0, 4.23], [7.09, 2.94, 3.16], [3.96, 0.91, 5.72], [6.54, 4.38, 8.88], [8.08, 7.5, 8.97]], "O": [[4.99, 8.75, 5.49], [6.67, 4.64, 2.56], [7.25, 4.2, 6.97], [0.11, 1.61, 0.33], [4.18, 5.03, 2.22], [7.07, 2.7, 4.9], [3.07, 0.74, 9.53], [0.15, 5.59, 9.36], [5.25, 5.55, 8.29], [5.44, 10.29, 8.38], [6.02, 7.53, 2.78], [1.55, 9.38, 8.43], [9.05, 3.71, 10.57], [5.8, 1.79, 2.45], [1.25, 9.27, 2.54], [8.94, 4.84, 4.37], [8.43, 1.35, 6.87], [0.3, 3.58, 5.9], [4.62, 2.59, 6.32], [3.09, 10.76, 6.91], [10.19, 9.87, 0.56], [1.58, 4.95, 1.09], [3.09, 7.2, 1.26], [7.04, 6.63, 4.83], [2.25, 4.41, 4.03], [6.87, 8.03, 7.75], [8.18, 8.89, 2.17], [0.7, 6.79, 2.73], [2.41, 4.79, 6.88], [1.96, 9.23, 5.01], [5.9, 0.41, 6.21], [10.35, 1.74, 4.73], [10.94, 3.99, 2.94], [6.61, 10.16, 3.63], [3.53, 2.47, 0.8], [9.03, 5.81, 1.55], [7.78, 9.23, 5.58], [0.41, 0.64, 7.14], [2.37, 6.62, 9.45], [1.8, 10.85, 0.79], [1.61, 3.1, 9.77], [6.14, 10.1, 1.02], [1.1, 1.38, 2.77], [4.78, 5.02, 4.93], [10.1, 3.11, 8.17], [9.58, 5.6, 7.06], [4.02, 0.01, 4.09], [6.28, 4.21, 10.87], [4.03, 9.38, 2.25], [9.39, 7.53, 3.9], [10.26, 10.06, 3.61], [3.54, 9.28, 10.51], [7.86, 8.63, 10.39], [8.34, 2.98, 1.82], [0.92, 8.11, 10.87], [3.27, 7.16, 3.87], [6.35, 2.58, 8.52], [2.53, 2.2, 5.06], [5.46, 7.26, 10.74], [4.03, 8.15, 8.16], [8.2, 0.69, 10.52], [9.19, 0.69, 1.96], [7.97, 5.67, 9.29], [3.73, 4.91, 10.35], [1.14, 7.05, 7.28], [0.29, 6.32, 4.96], [10.76, 9.0, 5.97], [9.83, 7.97, 8.73]], "Ta": [[10.21, 1.96, 6.69], [2.52, 5.95, 2.7], [1.79, 4.9, 10.27], [0.84, 2.72, 4.06], [10.03, 5.67, 3.1], [7.58, 8.33, 3.91], [9.23, 1.96, 0.42], [8.28, 9.92, 0.6], [3.44, 3.96, 5.59], [6.72, 2.2, 6.69], [0.2, 8.52, 4.24], [4.33, 6.71, 9.35], [6.21, 9.43, 6.67], [0.65, 7.76, 8.97], [2.17, 1.6, 10.87], [3.66, 10.01, 8.68], [5.37, 0.0, 2.64], [0.46, 5.48, 6.53], [0.04, 10.87, 2.02], [2.27, 8.86, 0.91]]}}, "density": {"method": "The volume that VASP's r²SCAN+rVV10 gave after the learned potential's quench.", "known_error": "It was 4% from the measured density (root mean square) in 45 oxide glasses and dense films.", "g_per_cm3": 6.97}, "thermal_conductivity": {"method": "Calculated by the harmonic theory of Allen and Feldman, in r²SCAN+rVV10 without spin, by our plane-wave PAW DFT code. That relaxed the cell's atoms again at its volume, to 0.003 eV/Å, and found its force constants by perturbation theory, at 500 eV and Γ. They were interpolated to 4×4×4 wavevectors, with the long-ranged forces of the Born charges. A mode's diffusivity sums its couplings to the others by the heat flux, and we gave that sum's delta function a Gaussian's standard deviation of 1.1 meV, which is four spacings of the lower half of the modes. The modes have Bose–Einstein statistics, and the structure is frozen at every temperature. Anharmonicity, the long free paths of sound waves, any electrons' heat and a film's interfaces are left out.", "known_error": "It usually reads low, and it failed its check on films. For about 55 bulk oxide glasses at room temperature, it gave a median 0.8 of the measured value, and 0.65 to 1.1 for eight in ten. About a quarter of those were measured as diffusivities, which we multiplied by our own heat capacities. For 19 oxide and nitride films the median was 0.8 too, but that range was 0.5 to 1.6, and it predicted the changes between one laboratory's films no better than assuming none. In–Zn and In–Ga–Zn oxides read 0.45 to 0.75, and no oxide of Hf or Zr could be checked. Other temperatures are nearly unchecked, and the cold values can be much lower still, as Si₃N₄'s was at 100 K.", "at_300_k_w_per_m_k": 0.671, "along_x_y_and_z_at_300_k_w_per_m_k": [0.678, 0.7, 0.635], "by_temperature_w_per_m_k": {"100 K": 0.348, "150 K": 0.469, "200 K": 0.556, "250 K": 0.622, "300 K": 0.671, "400 K": 0.736, "500 K": 0.775, "600 K": 0.798}}, "dielectric_response": {"method": "Perturbation theory in r²SCAN+rVV10 by our DFT code, on a shifted 2×2×2 mesh, with the ions' part from the harmonic modes at Γ. One soft mode can dominate that part in a cell.", "known_error": "These weren't themselves checked against measurements. In 356 oxide cells both constants were a median 2% above those of a method in VASP, whose static constant erred by about 25% against measured oxides. That one was 1.6 to 1.8 times too high for five of nine films with much La or Zr, and only 0.4 to 0.6 of the four highest measured constants, those of Nb₂O₅, SrTa₂O₆, LaLuO₃ and a bismuth borate.", "electronic_dielectric_constant": 3.96, "static_dielectric_constant": 15.0, "mean_born_charges_e": {"Ga": 3.38, "O": -2.25, "Ta": 5.62}}, "run_times": ["r²SCAN+rVV10 relaxation, perturbation theory with a field and Allen–Feldman sums in our DFT code (100 atoms): 546 s on 16 vCPUs (AMD EPYC)."]}